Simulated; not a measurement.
{"material": "amorphous Fe₄₅Co₂₈B₁₅Ta₁₂", "nominal_atomic_percent": {"B": 15.0, "Co": 28.0, "Fe": 45.0, "Ta": 12.0}, "how_its_cells_were_made": "The learned potential PET-OMat-S 1.0 cooled 4 melts of about 100 atoms (starting temperature 3300 to 3900 K) at 91 to 110 K/ps, with its pressure corrected to DFT's, to 45% of their starting temperature, and then to 300 K in a few ps. VASP, in r²SCAN at one k-point, with collinear spin from a ferromagnetic start, then relaxed each glass's atoms and volume at 0 K. So fast a quench leaves more disorder than a real glass has, and the composition may really crystallise or unmix.", "cell": "Number 4 of 4. One cell's values scatter about the glass's.", "atoms_in_the_cell": {"B": 15, "Co": 29, "Fe": 46, "Ta": 12}, "structure": {"method": "A learned potential's quench, relaxed in r²SCAN by VASP.", "cubic_cell_side_angstrom": 10.484, "positions_angstrom": {"B": [[0.8, 6.77, 9.91], [6.44, 4.88, 5.65], [4.18, 5.6, 0.68], [3.68, 8.9, 9.01], [9.32, 5.65, 3.06], [1.7, 3.93, 9.13], [6.59, 7.86, 5.35], [8.13, 1.75, 2.94], [7.17, 8.05, 3.67], [1.87, 6.7, 2.44], [6.77, 4.55, 2.62], [3.37, 5.49, 5.92], [0.59, 0.21, 8.23], [7.95, 3.13, 8.14], [7.2, 7.32, 0.43]], "Co": [[9.53, 5.66, 5.27], [2.44, 4.02, 7.11], [10.03, 1.44, 3.41], [10.07, 8.97, 1.84], [0.84, 5.02, 3.44], [1.7, 5.82, 8.5], [7.36, 2.92, 1.62], [9.26, 10.27, 5.44], [4.13, 2.49, 3.8], [5.51, 8.41, 10.25], [5.93, 6.26, 1.78], [9.62, 9.45, 7.64], [2.01, 0.15, 9.76], [2.07, 1.05, 3.89], [5.16, 7.62, 3.81], [7.59, 8.1, 8.86], [2.11, 8.79, 2.87], [0.85, 0.47, 6.19], [1.94, 2.68, 0.2], [7.91, 9.32, 0.54], [4.36, 2.42, 7.78], [6.5, 9.75, 4.44], [2.86, 1.97, 5.85], [2.84, 6.87, 4.4], [3.68, 1.41, 1.72], [3.77, 4.17, 9.64], [0.32, 9.74, 3.93], [6.11, 1.22, 3.1], [3.27, 5.19, 2.54]], "Fe": [[6.24, 4.44, 7.71], [0.0, 1.78, 9.78], [9.41, 1.6, 7.22], [6.17, 8.77, 2.0], [7.43, 6.55, 6.83], [5.83, 5.91, 9.83], [6.64, 1.91, 7.11], [8.98, 0.97, 1.09], [8.29, 10.02, 3.0], [8.13, 3.83, 6.13], [8.48, 3.17, 10.15], [8.11, 5.29, 1.1], [10.14, 9.77, 10.03], [0.04, 6.33, 1.49], [7.34, 5.96, 4.11], [3.79, 7.44, 1.81], [1.32, 8.52, 8.72], [4.18, 5.52, 7.89], [3.32, 7.02, 9.79], [0.58, 8.31, 5.96], [2.03, 5.22, 0.59], [1.21, 5.74, 5.94], [5.03, 5.15, 3.93], [8.73, 3.77, 3.66], [0.27, 7.33, 3.76], [5.35, 7.8, 7.96], [4.72, 8.98, 5.83], [4.69, 3.76, 5.94], [7.88, 1.52, 5.03], [2.5, 9.5, 5.12], [2.1, 3.04, 2.51], [9.31, 7.43, 10.33], [5.18, 6.45, 5.94], [5.45, 10.45, 8.66], [8.74, 8.04, 5.08], [8.05, 5.33, 8.98], [10.32, 4.93, 10.03], [3.9, 1.63, 9.87], [6.43, 3.24, 4.23], [5.09, 1.01, 5.56], [2.65, 4.12, 4.62], [1.54, 8.22, 0.69], [8.39, 7.4, 2.24], [1.58, 2.05, 7.98], [6.15, 2.73, 9.51], [3.66, 9.6, 0.57]], "Ta": [[3.15, 0.04, 7.44], [0.31, 2.94, 5.16], [2.9, 7.57, 7.02], [9.88, 6.9, 7.76], [10.23, 4.02, 7.73], [10.2, 3.41, 1.67], [7.2, 9.68, 6.82], [1.15, 0.52, 1.59], [4.2, 10.08, 3.24], [6.03, 0.65, 0.76], [8.03, 0.69, 9.12], [4.96, 3.52, 1.44]]}}, "density": {"method": "The volume that VASP's r²SCAN gave after the learned potential's quench.", "known_error": "Against 31 measured amorphous metals it was 3% high on average, and its root-mean-square error in a change was 9%.", "g_per_cm3": 9.53}}